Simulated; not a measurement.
{"formula": "TiSb3(PO4)6", "space_group": "R3", "property": "orbital make-up of the electronic states", "method": {"name": "r²SCAN+U (U = 1.4 eV on Ti), with Löwdin's projections of the states", "program": "our DFT code", "known_error": "In our tests on eleven compounds of Cr to Ni, VASP's U, which acts on other orbitals than our DFT code's, gave the d states 1 to 9 points more of the valence edge, in one made the lowest empty state another band's, and moved the d states' centre up by up to 0.4 eV and the anion's p down by up to 0.6 in the five where those were compared, while another choice of orbitals often changes a share by 10 to 60% of itself."}, "notes": ["Our DFT code projects the states on free atoms' orbitals, made orthogonal by Löwdin's method, and our own script averages over energy, so counts and shares are approximate.", "A shell's centre is the mean energy of the middle 80% of its filled states, over all its element's atoms, and its marks are the means around their 10% and 90% points. Its count includes its share of the bonds, so a formally empty shell has one too.", "Energies are from the valence-band top, and states are counted down to −12 eV, or −17 for Sb 5s. A shell may have gaps between its marks, so its centre is a mean and needn't be a level. Weight in a distant band can pull a mark far out, and the centre too.", "The U lowers the filled states of the shell that it acts on and raises the empty ones, so these figures depend on its size.", "The shares of the highest filled and the lowest empty state are means over any states that are degenerate with them. Those within 0.3 eV can differ, since a flatter band nearby can outweigh that state.", "The rest of the states lies in shells that aren't named, such as most elements' outer s, or in no orbital, as between the atoms. Most metals' empty p shells aren't projected on, so their neighbours' counts and shares take in part of that weight.", "These states are calculated without spin–orbit coupling, which would split Sb 5p.", "The remaining notes are on the crystal's structure and ground state.", "r²SCAN+U can choose the wrong magnetic order, or give one to a crystal that really has none."], "caution": "Some of these results are doubtful; see the notes after them.", "values": {"filled_shells": {"Ti 3d": {"electrons_per_atom": 1.8, "centre_eV": -6.54, "lower_mark_eV": -9.4, "upper_mark_eV": -3.9}, "Sb 5s": {"electrons_per_atom": 0.9, "centre_eV": -10.76, "lower_mark_eV": -14.0, "upper_mark_eV": -0.4}, "Sb 5p": {"electrons_per_atom": 1.1, "centre_eV": -9.23, "lower_mark_eV": -11.5, "upper_mark_eV": -5.4}, "P 3p": {"electrons_per_atom": 1.0, "centre_eV": -7.91, "lower_mark_eV": -10.0, "upper_mark_eV": -5.1}, "O 2p": {"electrons_per_atom": 4.9, "centre_eV": -5.57, "lower_mark_eV": -9.4, "upper_mark_eV": -3.4}}, "shares_within_0.3_eV_of_the_valence_band_top_percent": {"Sb 5s": 42, "O 2p": 38, "P 3p": 4, "Ti 3d": 1, "the rest": 15}, "shares_within_0.3_eV_of_the_conduction_band_bottom_percent": {"Ti 3d": 35, "Sb 5s": 25, "O 2p": 24, "P 3p": 4, "the rest": 11}, "shares_of_the_highest_filled_state_percent": {"Sb 5s": 42, "O 2p": 40, "P 3p": 3, "Ti 3d": 1, "the rest": 13}, "shares_of_the_lowest_empty_state_percent": {"Sb 5s": 39, "O 2p": 31, "Ti 3d": 8, "P 3p": 5, "the rest": 17}}, "structure": {"cell": {"a": 8.339, "c": 22.814}, "sites": [["Ti", "3a", 0, 0, -0.0005], ["Sb", "3a", 0, 0, 0.2038], ["Sb", "3a", 0, 0, 0.5068], ["Sb", "3a", 0, 0, 0.7146], ["P", "9b", 0.0007, 0.7108, 0.6053], ["P", "9b", 0.0073, 0.2917, 0.1067], ["O", "9b", 0.0193, 0.8258, 0.9489], ["O", "9b", 0.0161, 0.2001, 0.0503], ["O", "9b", 0.0731, 0.8562, 0.2526], ["O", "9b", 0.0838, 0.8622, 0.5567], ["O", "9b", 0.1531, 0.7054, 0.3282], ["O", "9b", 0.1598, 0.4484, 0.4363], ["O", "9b", 0.1887, 0.4448, 0.8229], ["O", "9b", 0.2067, 0.4445, 0.1238]], "relaxed_in": "r²SCAN+U (U = 1.4 eV on Ti)", "starting_structure": "a calculated one from the Alexandria database"}, "ground_state": {"method": "r²SCAN+U", "program": "our DFT code", "energy_above_hull_meV_per_atom": 20, "magnetic_order": "antiferromagnetic", "kind_of_order_is_decided_in_this_method": false}, "notes_on_the_results": {"notes": ["What a shell has below the lowest energy that is counted, as in the 2s bands of N, O and F, is left out, so its count can be short. That limit may run through a band here, so the marks and centres of Sb 5p may depend on it.", "The remaining notes are on the crystal's structure and ground state.", "Started from a learned potential's guess instead, DFT relaxes the crystal into another form, with space group R3 and 13.22 Å³ per atom, which is 4 meV per atom lower.", "Where a spin is spread over several atoms, as here, the gap in r²SCAN+U was mostly from a tenth to nearly all of HSE06's in our tests."]}, "run_times": {"this_property": ["Our DFT code, r²SCAN+U single point with density of states (68 atoms, 48 k-points, 245-point k-mesh for the density of states, spin-polarised): 35 min on 16 vCPUs (AMD EPYC)."]}}